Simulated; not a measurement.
{"formula": "TiVN2", "space_group": "P4/mmm", "property": "dilute substitutional solute", "of": {"solute": "Cu"}, "method": {"name": "r²SCAN supercell, relaxed in a fixed cell and corrected for its strain", "program": "dft", "known_error": "In pure non-magnetic metals, plain r²SCAN missed 22 measured heats of solution by 0.13 eV on average and up to 0.5, 32 changes of volume by 0.6 Å³ and up to 3.8, with transition metals' the worst, and 18 bindings with a vacancy by 0.07 eV and up to 0.2, and all three heats at saturation were 0.3 to 0.7 eV too high; no compound was checked; no magnet was checked in this functional."}, "notes": ["One atom of Cu took the place of one of V or Ti or N in an antiferromagnetic supercell of 96 atoms that repeats every 10.3 Å, and the atoms were relaxed in the fixed cell. Each of four unlike sites was calculated.", "No site between the atoms was calculated. Each relaxation kept its starting symmetry, so a lower form with less would have been missed. Zero-point motion and the entropy of vibrations are left out.", "An element's sites are numbered in the order in which the structure lists them.", "The remaining notes are on the crystal's structure and ground state.", "r²SCAN can give a metal moments that are too large, or that the real one lacks, and can choose the wrong order."], "caution": "The crystal's structure or ground state is in some doubt; see the notes after the results.", "structure": {"cell": {"a": 2.975, "c": 4.195}, "sites": [["Ti", "1a", 0, 0, 0], ["V", "1d", 0.5, 0.5, 0.5], ["N", "1b", 0, 0, 0.5], ["N", "1c", 0.5, 0.5, 0]], "relaxed_in": "r²SCAN", "starting_structure": "an ordered model of a disordered alloy, made by putting other elements into a structure from the Materials Project or the Crystallography Open Database and relaxing it with the learned potential PET-OMat"}, "values": {"replaces": "V", "heat_of_solution_from_its_element_eV": 1.59, "chemical_potential_of_the_replaced_atom_for_that_heat_from_its_element_eV": -1.68, "heat_of_solution_at_saturation_eV": 1.59, "change_of_volume_Å3_per_solute_atom": -0.1}, "ground_state": {"method": "r²SCAN", "program": "dft", "energy_above_hull_meV_per_atom": 25, "magnetic_order": "antiferromagnetic"}, "notes_on_the_results": {"notes": ["Its heat of solution on V is 1.59 eV, counted from fcc Cu (space group Fm-3m). That is for the growth of the host that favours the solute most, with a chemical potential, counted from the element at 0 K, of −1.68 eV for V, in equilibrium with N₂ gas at 1000 K and 1 bar and solid TiN from the Materials Project. It would be 2.14 eV on Ti, 3.81 eV on N1 and 4.27 eV on N2, in the growth that favours each. So those differences aren't site preferences. In a growth in which the host is poorest in V, the Cu prefers the site of V to that of Ti by 0.56 eV. In a growth in which the host is poorest in Ti, the Cu prefers the site of V to that of Ti by 0.56 eV. In a growth in which the host is poorest in N, the Cu prefers the site of V to that of Ti by 0.56 eV. None of the compounds of Cu that were calculated would form first in that growth, so the heat at saturation is the same. The higher that is, the less dissolves. The host lies 25 meV per atom above its competing phases, which set the chemical potentials. Its own atoms' are on average that much higher, and one element's may be several times that, which would shift the heats.", "Relaxing moves the nearest atoms: 6 N by 0.07 Å outwards on average. By the cell's stress and the host's bulk modulus, each atom of Cu would hardly change the crystal's volume, by −0.1 Å³. The Cu itself has next to no moment. The cell has a net moment of 1.55 μB.", "The remaining notes are on the crystal's structure and ground state.", "In its magnetic order, a distortion strains the crystal by up to 0.3%, which is averaged out in the structure that is given."]}, "run_times": {"this_property": ["Choice of a supercell: 3 s on 16 vCPUs (AMD EPYC).", "r²SCAN single point, 15 runs (spin-polarised): from 13 s (8 atoms, 2,304 k-points) to 10 min (96 atoms, 192 k-points) on 16 vCPUs (AMD EPYC), summing to 46 min.", "r²SCAN relaxation in a fixed cell, 8 runs (96 atoms, 3×3×3 k-mesh, spin-polarised): from 1.8 min (5 steps) to 5.0 min (9 steps) on 16 vCPUs (AMD EPYC), summing to 25 min.", "Together these used 19 vCPU-hours.", "Its runs, timed or not, include those on the perfect crystal, but not any shared ones behind its elements' energies and its competing phases."]}}